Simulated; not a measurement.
{"property": "hyperfine couplings of a paramagnetic defect, as ESR and ENDOR would see them", "host": "zinc-blende GaP", "formula": "GaP", "defect": "Te on a site of P next to an interstitial H", "symbol": "Te_P–H_i", "charge": 1, "spin_S": "1/2", "method": "Every coupling is calculated by DFT, and not measured, in the plane-wave PAW program VASP 6.6.1 (a patched build), with the tensors as in Szász, Hornos, Marsman and Gali (Phys. Rev. B 88, 075202). Each is under its method's name: the screened hybrid HSE06; DD-PBE0, an unscreened hybrid with a share of 1/ε∞ = 0.107 of exact exchange (with ε∞ from r²SCAN in our DFT code); the meta-GGA r²SCAN; or the GGA PBEsol. With less exact exchange a trapped carrier tends to spread further. The cell has 216 sites, on r²SCAN's lattice from our DFT code, with one mean-value k-point, a cutoff of 400 eV and the PAW files Ga_GW, H, P_GW and Te_GW. The starting structure and the spin came from an earlier search over sites, shapes and spins, in r²SCAN and HSE06 in our DFT code. HSE06 relaxed it at that spin, aiming at forces under 0.05 eV/Å. Each method was then made self-consistent at that one structure and spin, from HSE06's orbitals. To show the one k-point's error, which is probably smaller in the hybrids, PBEsol was also run on a 2×2×2 Monkhorst–Pack mesh. It leaves out the frozen core's polarisation at Ga, P and Te. No quadrupole coupling is given for Ga, as the field gradient there depends too much on the PAW file or on spin–orbit coupling. The calculation is scalar-relativistic, with no spin–orbit coupling, and so has no g shift and no orbital term. It has no vibrations either. Nuclear spins, moments and abundances are from EasySpin's table, after Stone (IAEA INDC(NDS)-0658 and 0650).", "lab_check": "For nuclei other than transition-metal guests' own, the method passed its check against 73 measured couplings of 45 centres: HSE06's median error in a coupling's size was 7%, with 65 within 30%. DD-PBE0's was 7%, r²SCAN's 10% and PBEsol's 19%. HSE06's median error in 16 measured quadrupole couplings' sizes was 8%, and 58 of 71 centres had the point group of their source's model. Signs weren't checked, and many of the measured values were read from abstracts or from others' tables. Another 8 measured centres have no finished calculation.", "known_error": "In tests in HSE06 on a few centres, the largest coupling of the atom with the most spin changed by up to 7% in a cell twice as large (5 centres, in SiC, AlN, Si₃N₄ and HfO₂), by up to 3% with a higher cutoff and finer grids (9 centres), and by under 1% when relaxed further (10). In the first two of those tests, weaker couplings changed by up to 11% and 6%. All of those were at the Γ point. For five more centres in smaller cells of InGaZnO₄, In₂O₃ and ZnO, three of them at a mean-value point, the higher cutoff and finer grids changed none by over 4%. In narrower gaps the spin reaches further, and the errors are larger: for Se⁺ in Si, in PBEsol, 512 sites on a mesh changed the nearest Si's coupling by about 20%, and a weaker one by over a factor of two. Each PAW file was tested on a few small radicals or free ions, against all-electron X2C in PySCF in the same functional, with the coupling's operator by our own code. Each isotope below has VASP's error in a for the worst test with s-like spin, and for the worst with pure p or d spin, whose a comes from polarisation alone, where there was such a test. Those errors are percentages of the all-electron HSE06 value, and a positive one lies on the side away from zero. With p or d spin, much of r²SCAN's and PBEsol's difference from HSE06 in a is this error in the core's treatment, so b and the atoms' spins compare the functionals more fairly. The field gradients weren't tested in that way. Quadrupole couplings of B, Zn, Ga, Ge and In may be somewhat off. Searching 61 defects again, with three times the random moves, found a lower state at 7 of their 183 stable charges (4%).", "definitions": "Couplings are for H = S·A·I, with the state's whole spin S, and include the sign of the isotope's magnetic moment. The isotropic part a is the contact term. The axial part b is half of the dipolar principal value of largest size, so an axial tensor has a + 2b along its axis and a − b across it. At g = 2, 28.0 MHz splits a line by 1 mT. Vzz is the electric field gradient's principal value of largest size, and η is |Vxx − Vyy|/|Vzz|. In the methods other than HSE06, b and Vzz are from the principal values whose axes lie nearest to HSE06's. An atom's spin is the net spin, in electrons, of all the space that is nearer to it than to any other atom, so a vacancy's is shared among its neighbours. The parts by angular momentum are those within its PAW sphere, which misses much of a diffuse orbital and can take in some of a neighbour's. Places are in Å from the defect's middle. They and the axes are in the Cartesian frame of the primitive cell below. A small v is a vacancy.", "notes": ["In the search this charge was never the lowest, at any Fermi level in the gap, so it would be seen only out of equilibrium, as after light or irradiation."], "structure_in_HSE06": {"in_words": "One H lies between the sites, with 1 P at 1.50 Å. One Te lies on a 4-fold site of P, with 4 Ga at 2.62 to 2.66 Å and 1 H at 2.64 Å. Those two atoms are 2.64 Å apart.", "atoms_as_element_x_y_z_spin": ["H -0.87 -0.86 0.51 0.20", "Te 0.87 0.86 -0.51 0.01", "P -1.75 -1.75 -0.32 0.09", "Ga -3.35 -0.49 0.92 0.03", "Ga -0.48 -3.35 0.91 0.03", "Ga -0.65 -0.65 -2.09 0.04", "Ga 2.38 2.37 -2.02 0.01", "Ga 2.36 -0.69 1.03 0.00", "Ga -0.68 2.35 1.03 0.00", "P -1.94 0.84 2.29 0.00", "P 0.85 -1.94 2.29 0.00", "Ga -0.52 -0.53 3.61 0.00", "Ga -3.25 -3.26 -1.85 0.26"]}, "spin_on_all_atoms_by_element": {"HSE06": {"Ga": 0.47, "H": 0.2, "P": 0.32, "Te": 0.01}, "DD-PBE0": {"Ga": 0.46, "H": 0.19, "P": 0.34, "Te": 0.01}, "r²SCAN": {"Ga": 0.46, "H": 0.2, "P": 0.33, "Te": 0.01}, "PBEsol": {"Ga": 0.45, "H": 0.18, "P": 0.37, "Te": 0.01}, "PBEsol on the mesh": {"Ga": 0.45, "H": 0.18, "P": 0.36, "Te": 0.01}}, "isotopes": {"¹H": {"I": "1/2", "γ/2π_MHz/T": 42.577, "natural_abundance_percent": 99.9885, "tests_on_radicals": {"with s-like spin": {"all_electron_a_in_HSE06_MHz": 1440, "VASP's_error_percent": {"HSE06": 0, "r²SCAN": 1, "PBEsol": 0}}}}, "¹²⁵Te": {"I": "1/2", "γ/2π_MHz/T": -13.545, "natural_abundance_percent": 7.07, "tests_on_radicals": {"with s-like spin": {"all_electron_a_in_HSE06_MHz": -3150, "VASP's_error_percent": {"HSE06": -4, "r²SCAN": -17, "PBEsol": 0}}, "with pure p spin": {"all_electron_a_in_HSE06_MHz": 307, "VASP's_error_percent": {"HSE06": 92, "r²SCAN": 212, "PBEsol": 50}}, "VASP's_error_in_b_in_HSE06_percent": 3}}, "⁶⁹Ga": {"I": "3/2", "γ/2π_MHz/T": 10.248, "Q_barn": 0.171, "natural_abundance_percent": 60.108, "tests_on_radicals": {"with s-like spin": {"all_electron_a_in_HSE06_MHz": 1783, "VASP's_error_percent": {"HSE06": 1, "r²SCAN": -4, "PBEsol": 1}}, "with pure p spin": {"all_electron_a_in_HSE06_MHz": -310, "VASP's_error_percent": {"HSE06": 6, "r²SCAN": 39, "PBEsol": 2}}, "VASP's_error_in_b_in_HSE06_percent": 3}}, "³¹P": {"I": "1/2", "γ/2π_MHz/T": 17.251, "natural_abundance_percent": 100.0, "tests_on_radicals": {"with s-like spin": {"all_electron_a_in_HSE06_MHz": 1159, "VASP's_error_percent": {"HSE06": 2, "r²SCAN": -4, "PBEsol": 3}}, "with pure p spin": {"all_electron_a_in_HSE06_MHz": 131, "VASP's_error_percent": {"HSE06": 14, "r²SCAN": -21, "PBEsol": 31}}, "VASP's_error_in_b_in_HSE06_percent": -1}}}, "about_the_shells": "No symmetry was imposed on the runs. The approximate point group has those of the crystal's operations that keep the nearby atoms within 0.07 Å (0.2 Å in a flexible network, if its bonds match), and the main spins and their couplings within 15%, in HSE06 or on a mesh if one was run. Spins and tensors are averaged over it, since the supercell and its k-point often have less symmetry than the defect. Where they split like nuclei by more than that, the group found is too low. A shell is the nuclei of one element that lie about as far from the defect's middle and whose principal values match within about 5% of the largest, by symmetry or by chance. Its values are their mean, and its place, neighbours and axis are those of one of them. Only the defect's own atoms, those with the most spin and the most strongly coupled are given, and none that lies nearly as close to the defect's image in the next cell. The values are for one frozen structure, whose spin can be gathered on fewer atoms than ESR finds. A real centre that hops or tunnels between like distortions shows their average, and one on another of the host's sites may differ.", "approximate_point_group": "Cs", "shells": [{"nucleus": "¹H", "count": 1, "role": "the defect's own", "place_Å": "-0.87 -0.86 0.51", "from_the_nearest_atom_with_the_most_spin_Å": 4.13, "neighbours": "1 P at 1.50 Å", "spin_on_each_atom": {"HSE06": 0.203, "DD-PBE0": 0.193, "r²SCAN": 0.2, "PBEsol": 0.179, "PBEsol on the mesh": 0.179}, "spin_in_its_sphere_in_HSE06": {"s": 0.103, "p": -0.001}, "isotropic_a_MHz": {"HSE06": 402, "DD-PBE0": 375, "r²SCAN": 420, "PBEsol": 327, "PBEsol on the mesh": 329}, "axial_b_MHz": {"HSE06": 0.76, "DD-PBE0": 1.01, "r²SCAN": 1.06, "PBEsol": 1.42, "PBEsol on the mesh": 1.45}, "principal_values_in_HSE06_MHz": [403, 401, 401]}, {"nucleus": "¹²⁵Te", "count": 1, "role": "the defect's own", "place_Å": "0.87 0.86 -0.51", "from_the_nearest_atom_with_the_most_spin_Å": 5.98, "neighbours": "4 Ga at 2.62 to 2.66 Å and 1 H at 2.64 Å", "spin_on_each_atom": {"HSE06": 0.005, "DD-PBE0": 0.007, "r²SCAN": 0.005, "PBEsol": 0.009, "PBEsol on the mesh": 0.008}, "spin_in_its_sphere_in_HSE06": {"p": -0.001, "d": 0.004}, "isotropic_a_MHz": {"PBEsol": 5.01, "PBEsol on the mesh": 11.2}, "axial_b_MHz": {"HSE06": -6.0, "DD-PBE0": -6.25, "r²SCAN": -6.5, "PBEsol": -6.11, "PBEsol on the mesh": -5.8}, "principal_values_in_HSE06_MHz": [20.2, 12.2, -1.79], "axis_of_b_in_HSE06": "0.33 0.33 0.89"}, {"nucleus": "⁶⁹Ga", "count": 1, "role": "the one with the most spin in HSE06", "place_Å": "-3.25 -3.26 -1.85", "neighbours": "4 P at 2.36 to 2.62 Å", "spin_on_each_atom": {"HSE06": 0.257, "DD-PBE0": 0.24, "r²SCAN": 0.248, "PBEsol": 0.22, "PBEsol on the mesh": 0.218}, "spin_in_its_sphere_in_HSE06": {"s": 0.079, "p": 0.158, "d": 0.003}, "isotropic_a_MHz": {"HSE06": 1216, "DD-PBE0": 1153, "r²SCAN": 1158, "PBEsol": 1076, "PBEsol on the mesh": 1079}, "axial_b_MHz": {"HSE06": 65.5, "DD-PBE0": 61.2, "r²SCAN": 65.0, "PBEsol": 54.7, "PBEsol on the mesh": 54.2}, "principal_values_in_HSE06_MHz": [1347, 1151, 1150], "axis_of_b_in_HSE06": "0.58 0.58 0.57"}, {"nucleus": "⁶⁹Ga", "count": 1, "place_Å": "-0.65 -0.65 -2.09", "from_the_nearest_atom_with_the_most_spin_Å": 3.69, "neighbours": "3 P at 2.32 to 2.36 Å, 1 H at 2.61 Å and 1 Te at 2.66 Å", "spin_on_each_atom": {"HSE06": 0.042, "DD-PBE0": 0.041, "r²SCAN": 0.042, "PBEsol": 0.039, "PBEsol on the mesh": 0.04}, "spin_in_its_sphere_in_HSE06": {"s": 0.02, "p": 0.026, "d": 0.001}, "isotropic_a_MHz": {"HSE06": 324, "DD-PBE0": 319, "r²SCAN": 320, "PBEsol": 307, "PBEsol on the mesh": 321}, "axial_b_MHz": {"HSE06": 11.2, "DD-PBE0": 10.4, "r²SCAN": 11.2, "PBEsol": 9.37, "PBEsol on the mesh": 9.61}, "principal_values_in_HSE06_MHz": [346, 313, 313], "axis_of_b_in_HSE06": "-0.25 -0.25 0.94"}, {"nucleus": "⁶⁹Ga", "count": 2, "place_Å": "-0.48 -3.35 0.91", "from_the_nearest_atom_with_the_most_spin_Å": 3.92, "neighbours": "4 P at 2.34 to 2.38 Å and 1 H at 2.56 Å", "spin_on_each_atom": {"HSE06": 0.034, "DD-PBE0": 0.033, "r²SCAN": 0.034, "PBEsol": 0.031, "PBEsol on the mesh": 0.032}, "spin_in_its_sphere_in_HSE06": {"s": 0.015, "p": 0.021, "d": 0.002}, "isotropic_a_MHz": {"HSE06": 237, "DD-PBE0": 234, "r²SCAN": 234, "PBEsol": 227, "PBEsol on the mesh": 232}, "axial_b_MHz": {"HSE06": 9.04, "DD-PBE0": 8.38, "r²SCAN": 9.17, "PBEsol": 7.35, "PBEsol on the mesh": 7.63}, "principal_values_in_HSE06_MHz": [255, 228, 228], "axis_of_b_in_HSE06": "-0.47 0.78 -0.43"}, {"nucleus": "³¹P", "count": 1, "place_Å": "-1.75 -1.75 -0.32", "from_the_nearest_atom_with_the_most_spin_Å": 2.62, "neighbours": "1 H at 1.50 Å and 4 Ga at 2.36 to 2.62 Å", "spin_on_each_atom": {"HSE06": 0.088, "DD-PBE0": 0.092, "r²SCAN": 0.082, "PBEsol": 0.094, "PBEsol on the mesh": 0.093}, "spin_in_its_sphere_in_HSE06": {"s": 0.003, "p": -0.025, "d": 0.047}, "isotropic_a_MHz": {"HSE06": 82.0, "DD-PBE0": 102, "r²SCAN": 90.9, "PBEsol": 124, "PBEsol on the mesh": 112}, "axial_b_MHz": {"HSE06": -13.0, "DD-PBE0": -9.04, "r²SCAN": -13.3, "PBEsol": -4.65, "PBEsol on the mesh": -4.75}, "principal_values_in_HSE06_MHz": [95.5, 94.5, 56.0], "axis_of_b_in_HSE06": "0.62 0.62 0.48"}, {"nucleus": "³¹P", "count": 1, "place_Å": "-4.61 -4.61 -0.48", "from_the_nearest_atom_with_the_most_spin_Å": 2.36, "neighbours": "4 Ga at 2.36 Å", "spin_on_each_atom": {"HSE06": 0.039, "DD-PBE0": 0.04, "r²SCAN": 0.041, "PBEsol": 0.04, "PBEsol on the mesh": 0.04}, "spin_in_its_sphere_in_HSE06": {"s": 0.003, "p": 0.016, "d": 0.002}, "isotropic_a_MHz": {"HSE06": 68.9, "DD-PBE0": 65.9, "r²SCAN": 73.6, "PBEsol": 63.6, "PBEsol on the mesh": 61.1}, "axial_b_MHz": {"HSE06": 11.4, "DD-PBE0": 11.8, "r²SCAN": 11.6, "PBEsol": 11.4, "PBEsol on the mesh": 11.3}, "principal_values_in_HSE06_MHz": [91.6, 58.4, 56.6], "axis_of_b_in_HSE06": "0.66 0.66 -0.35"}, {"nucleus": "³¹P", "count": 2, "place_Å": "-1.87 -4.61 -3.21", "from_the_nearest_atom_with_the_most_spin_Å": 2.36, "neighbours": "4 Ga at 2.36 to 2.37 Å", "spin_on_each_atom": {"HSE06": 0.038, "DD-PBE0": 0.039, "r²SCAN": 0.039, "PBEsol": 0.039, "PBEsol on the mesh": 0.039}, "spin_in_its_sphere_in_HSE06": {"s": 0.003, "p": 0.015, "d": 0.002}, "isotropic_a_MHz": {"HSE06": 65.5, "DD-PBE0": 62.1, "r²SCAN": 69.4, "PBEsol": 58.1, "PBEsol on the mesh": 60.4}, "axial_b_MHz": {"HSE06": 11.0, "DD-PBE0": 11.3, "r²SCAN": 11.1, "PBEsol": 11.0, "PBEsol on the mesh": 11.0}, "principal_values_in_HSE06_MHz": [87.4, 55.4, 53.6], "axis_of_b_in_HSE06": "-0.34 0.67 0.66"}], "agreement_between_methods": {"about": "Each is against HSE06. The overlap is 1 − Σ|s − s′|/Σ(|s| + |s′|) over all atoms, and is 1 where their spins are the same. The counts and the mean are over the shells above that have a principal value of 5 MHz or more in HSE06, and the mean is of the changes' sizes, in the principal value whose axis lies nearest to that of HSE06's largest.", "DD-PBE0": {"overlap_of_the_atoms'_spins": 0.97, "shells_with_the_same_sign_of_a": "8 of 8", "same_strongest_shell": true, "mean_change_in_the_largest_principal_value_percent": 7}, "r²SCAN": {"overlap_of_the_atoms'_spins": 0.98, "shells_with_the_same_sign_of_a": "7 of 8", "same_strongest_shell": true, "mean_change_in_the_largest_principal_value_percent": 12}, "PBEsol": {"overlap_of_the_atoms'_spins": 0.93, "shells_with_the_same_sign_of_a": "8 of 8", "same_strongest_shell": true, "mean_change_in_the_largest_principal_value_percent": 16}}, "host_crystal": {"space_group": "F-43m", "primitive_cell_Å": ["2.7260 -2.7260 0.0000", "-2.7260 0.0000 -2.7260", "2.7260 2.7260 0.0000"], "supercell_matrix": [[-3, -6, -3], [-3, 0, 3], [-3, 0, -3]], "nearest_image_Å": 16.4}, "run_times": ["a rough start in PBEsol or PBEsol+U, an HSE06 relaxation, and the couplings in HSE06 and then in the three other methods, and in PBEsol on a mesh, in VASP (217 atoms): 6,141 s on 32 vCPUs (AMD EPYC)."]}